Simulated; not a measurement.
{"formula": "V3O5F", "space_group": "P2_1", "property": "electric field gradients and quadrupole couplings", "method": {"name": "r²SCAN+U (U = 1 eV on V)", "program": "dft", "known_error": "In our tests on 74 crystals, none a known magnet or with a U, 83 quadrupole couplings lay typically 10% from the measured ones, but small ones can be far off, and in four salts with nearly degenerate d orbitals Fe's Mössbauer splittings were mostly 1.6 to 3 times too large."}, "notes": ["The gradients are for atoms at rest. Vzz is the tensor's principal value of largest size. A coupling is the size of eQVzz/h, for the isotope's tabulated quadrupole moment Q (Stone, IAEA, INDC(NDS)-0833, 2021). A site's number counts its element's sites in the structure's order.", "The gradients are those of the magnetic state, whose order, uneven filling of the orbitals or slight distortion can give a site a gradient or an asymmetry that the structure's symmetry forbids. Where it makes a site's atoms differ, the largest is given. An NQR line leaves out the hyperfine field of that order, which would split it.", "The remaining notes are on the crystal's structure and ground state.", "r²SCAN+U can choose the wrong magnetic order, or give one to a crystal that really has none."], "caution": "Some of these results are doubtful; see the notes after them.", "values": {"sites": {"V1": {"Vzz_1e21_V_per_m2": 9.14, "asymmetry": 0.27, "Vzz_axis": "towards a neighbouring O", "isotope": "51V", "quadrupole_coupling_size_MHz": 11.5, "highest_NQR_line_MHz": 2.44}, "V2": {"Vzz_1e21_V_per_m2": 3.26, "asymmetry": 0.54, "Vzz_axis": "towards a neighbouring O", "isotope": "51V", "quadrupole_coupling_size_MHz": 4.09, "highest_NQR_line_MHz": 0.851}, "V3": {"Vzz_1e21_V_per_m2": -5.62, "asymmetry": 0.69, "Vzz_axis": "at 89° to its shortest bond (to O)", "isotope": "51V", "quadrupole_coupling_size_MHz": 7.07, "highest_NQR_line_MHz": 1.44}, "O1": {"Vzz_1e21_V_per_m2": -2.68, "asymmetry": 0.68, "isotope": "17O", "quadrupole_coupling_size_MHz": 1.66, "highest_NQR_line_MHz": 0.462}, "O2": {"Vzz_1e21_V_per_m2": -1.76, "asymmetry": 0.81, "isotope": "17O", "quadrupole_coupling_size_MHz": 1.09, "highest_NQR_line_MHz": 0.297}, "O3": {"Vzz_1e21_V_per_m2": -1.79, "asymmetry": 0.72, "isotope": "17O", "quadrupole_coupling_size_MHz": 1.11, "highest_NQR_line_MHz": 0.306}, "O4": {"Vzz_1e21_V_per_m2": -2.17, "asymmetry": 0.31, "isotope": "17O", "quadrupole_coupling_size_MHz": 1.34, "highest_NQR_line_MHz": 0.395}, "O5": {"Vzz_1e21_V_per_m2": -2.71, "asymmetry": 0.39, "isotope": "17O", "quadrupole_coupling_size_MHz": 1.67, "highest_NQR_line_MHz": 0.488}, "F": {"Vzz_1e21_V_per_m2": -7.97, "asymmetry": 0.38}}}, "structure": {"cell": {"a": 5.436, "b": 4.513, "c": 7.51, "beta": 92.79}, "sites": [["V", "2a", 0.0704, 0, 0.3377], ["V", "2a", 0.2502, 0.4624, 0.9794], ["V", "2a", 0.4133, 0.9526, 0.6612], ["O", "2a", 0.0539, 0.1648, 0.1048], ["O", "2a", 0.1142, 0.7556, 0.56], ["O", "2a", 0.2074, 0.2638, 0.7669], ["O", "2a", 0.3815, 0.1428, 0.4284], ["O", "2a", 0.4498, 0.7556, 0.9098], ["F", "2a", 0.277, 0.6584, 0.2325]], "relaxed_in": "r²SCAN+U (U = 1 eV on V)", "starting_structure": "a calculated one from the Materials Project"}, "ground_state": {"method": "r²SCAN+U", "program": "dft", "energy_above_hull_meV_per_atom": 11, "magnetic_order": "ferromagnetic"}, "notes_on_the_results": {"notes": ["By Löwdin's projections, V1's d orbitals hold 3.17 electrons, and dxy + dx²−y² − (dxz + dyz)/2 − dz² is +0.54, with z along the axis of Vzz; V2's d orbitals hold 3.13 electrons, and dxy + dx²−y² − (dxz + dyz)/2 − dz² is +0.50, with z along the axis of Vzz; V3's d orbitals hold 3.21 electrons, and dxy + dx²−y² − (dxz + dyz)/2 − dz² is −0.50, with z along the axis of Vzz. These counts move charge from anions to cations, so they compare only between sites with like neighbours, and to about 0.03 electron. A positive imbalance makes Vzz more positive, but uneven p orbitals, which aren't counted, often outweigh it.", "At O1, O2, O3, O4, O5 and F, a coarser mesh of k-points may change the gradient by up to a quarter, or by 0.04 × 10²¹ V/m² where it is small.", "Where the asymmetry is near 1, Vzz's sign and axis say little.", "The remaining notes are on the crystal's structure and ground state.", "The crystal lies 11 meV per atom above another structure of this formula, one from the Materials Project in space group Pmn2_1.", "The electrons with a U may settle in several states, and this is the lowest that a search found in this cell.", "The crystal comes out as a metal with its U, which suits insulators: a U favours moments, and an order of charges or orbitals that would open a gap can be missed."]}, "run_times": {"this_property": ["r²SCAN+U single point with electric field gradients, 2 runs (18 atoms, spin-polarised): 1.8 min (480 k-points) and 3.1 min (980 k-points) on 16 vCPUs (AMD EPYC).", "r²SCAN+U single point (18 atoms, 480 k-points, spin-polarised): 2.2 min on 16 vCPUs (AMD EPYC).", "Together these used 1.9 vCPU-hours."]}}